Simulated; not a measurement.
{"formula": "Li5GeP3", "space_group": "P2_1/c", "property": "relaxed structure and formation energy", "method": {"name": "r²SCAN", "program": "dft", "known_error": "On compounds other than oxides and halides in our tests, it missed measured formation enthalpies by 0.06 eV per atom and volumes by 1.6% on average. Its competing phases and elements may have used any of our builds. Put on one zero, their energies agreed within 0.13 meV per atom in nine of ten, but about one magnetic run in fifty ended in another state."}, "notes": ["A learned potential took the relaxation's first steps, and DFT finished it. No distortion of lower symmetry was looked for, except any that an order of spins or orbitals brings, so the crystal may be unstable against one.", "The hull is built from a list of measured and predicted phases of these elements, in the same method. Most of those were relaxed by a learned potential and then loosely by DFT, which in a few left the potential's cell as it was.", "A label such as Li1 counts that element's sites, in the structure's order.", "The formation energy is relative to bcc Li, diamond Ge and black P (measured enthalpies usually start from red P or else from white P, which lies higher).", "The gap in r²SCAN is typically 20 to 30% too narrow, by our tests."], "structure": {"cell": {"a": 7.312, "b": 6.67, "c": 13.767, "beta": 121.37}, "sites": [["Li", "4e", 0.0072, 0.1618, 0.0817], ["Li", "4e", 0.1109, 0.5157, 0.2654], ["Li", "4e", 0.244, 0.5453, 0.0924], ["Li", "4e", 0.3102, 0.6147, 0.7447], ["Li", "4e", 0.4125, 0.0758, 0.1034], ["Ge", "4e", 0.3372, 0.1561, 0.4083], ["P", "4e", 0.0493, 0.2176, 0.9137], ["P", "4e", 0.3246, 0.7005, 0.9253], ["P", "4e", 0.3631, 0.2326, 0.7572]], "relaxed_in": "r²SCAN", "before_relaxation": {"source": "a guess, made by putting other elements into another crystal's structure, and relaxing or resizing it with learned potentials", "space_group": "P2_1/c", "cell": {"a": 7.304, "b": 6.63, "c": 13.803, "beta": 121.35}, "sites": [["Li", "4e", 0.0071, 0.1599, 0.0822], ["Li", "4e", 0.1046, 0.5119, 0.2625], ["Li", "4e", 0.2398, 0.5364, 0.091], ["Li", "4e", 0.3118, 0.6217, 0.7441], ["Li", "4e", 0.413, 0.0669, 0.1021], ["Ge", "4e", 0.3371, 0.1542, 0.4087], ["P", "4e", 0.0492, 0.2207, 0.9154], ["P", "4e", 0.3249, 0.7036, 0.9248], ["P", "4e", 0.3598, 0.2382, 0.7566]]}}, "values": {"formation_energy_eV_per_atom": -0.647, "energy_above_hull_meV_per_atom": 19, "cohesive_energy_eV_per_atom": 3.08, "band_gap_eV": 1.16, "gap_is_direct": false, "least_direct_gap_eV": 1.54, "density_g_per_cm3": 2.32, "volume_Å3_per_atom": 15.92, "magnetic_order": "none", "dimensions_of_bonding": 3, "is_polar": false, "nearest_neighbours_Å": {"Ge–P": 2.3, "Li–P": 2.48}, "neighbours": {"Li1": "4 P at 2.52 to 2.57 Å [LiP₄ tetrahedron, angles 101 to 119°]", "Li2": "5 P (4 at 2.52 to 2.78 and 1 at 3.23 Å), 5 Li at 2.83 to 3.13 Å and 2 Ge at 2.99 and 3.03 Å [1 more P at 3.72 Å]", "Li3": "5 P at 2.63 to 3.04 Å and 5 Li at 2.89 to 3.05 Å", "Li4": "4 P at 2.48 to 2.57 Å, 1 Li at 2.73 Å and 1 Ge at 2.81 Å [LiP₄ tetrahedron, angles 101 to 119°]", "Li5": "4 P at 2.62 to 2.75 Å and 1 Li at 2.73 Å [LiP₄, with angles of 95 to 150°]", "Ge": "4 P at 2.30 to 2.40 Å and 4 Li (1 at 2.81, 1 at 2.99 and 2 at 3.03 Å) [GeP₄ tetrahedron, angles 96 to 116°]", "P1 and P3": "1 Ge at 2.30 to 2.31 Å and 8 Li at 2.48 to 3.04 Å", "P2": "2 Ge at 2.36 and 2.40 Å and 6 Li (5 at 2.50 to 2.85 and 1 at 3.23 Å)"}, "shortest_distances_of_other_pairs_Å": {"Ge–Ge": 3.18}, "lowest_mixture_of_other_formulas": [{"formula": "Li3P", "space_group": "P6_3/mmc", "share_of_atoms": 0.444, "formation_energy_eV_per_atom": -0.799, "structure_is_from": "the Materials Project"}, {"formula": "LiP", "space_group": "P2_1/c", "share_of_atoms": 0.444, "formation_energy_eV_per_atom": -0.612, "structure_is_from": "the Materials Project"}, {"formula": "Ge", "share_of_atoms": 0.111}], "energy_above_that_mixture_meV_per_atom": -20}, "measured": ["Measured on Li5GeP3 (CaF2 type, Fm-3m): density 2.18 g/cm³ (X-ray density).", "Measured on Li5GeP3 (CaF2 type, Fm-3m): density 2.18 g/cm³ (X-ray)."], "notes_on_the_results": {"notes": ["Through its 4 to 5 P, each Li shares edges with 6 to 9 Li and 0 to 2 Ge, and corners with 12 to 15 Li (Li–P–Li 74 to 145°) and 2 to 5 Ge. Through its 4 P, Ge shares edges with 6 Li and 1 Ge, and corners with 16 Li.", "The crystal lies 19 meV per atom above another structure of this formula, one from our own calculations in space group C2/m. That structure has a formation energy of −0.666 eV per atom and 16.7 Å³ per atom, and is listed with 18 atoms in its primitive cell. On its own mesh of k-points, that structure's gap is 1.2 eV in r²SCAN.", "The relaxed crystal is itself among the listed phases, one built by analogy with a form of Li₅SiP₃.", "No moments survive from a start with parallel spins.", "The band gap is indirect, from Γ to a point near k = (0.4, 0.41, −0.39). The least direct gap lies at a point near k = (0.35, 0.36, −0.34). Here k is in the reciprocal axes of the conventional cell."]}, "run_times": {"relaxation_and_ground_state": ["The learned potential PET-MAD, first guess at the structure, which DFT may not use (36 atoms): 17 s on 4 vCPUs (AMD EPYC).", "r²SCAN single point, 2 runs (36 atoms): 15 s (18 k-points, spin-polarised) and 23 s (72 k-points) on 16 vCPUs (Intel Xeon).", "r²SCAN relaxation (36 atoms, 18 k-points, 6 steps): 14 s on 16 vCPUs (Intel Xeon).", "r²SCAN single point with band energies, 4 runs (36 atoms, 18 k-points): from 17 s (bands at 60 k-points) to 34 s (bands at 68 k-points) on 16 vCPUs (Intel Xeon), summing to 96 s.", "Together these used 41 vCPU-minutes."]}}